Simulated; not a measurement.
{"formula": "Ca3IrN3", "space_group": "Cmcm", "property": "relaxed structure and formation energy", "method": {"name": "r²SCAN", "program": "dft", "known_error": "On compounds other than oxides and halides in our tests, it missed measured formation enthalpies by 0.06 eV per atom and volumes by 1.6% on average. Its competing phases and elements may have used any of our builds. Put on one zero, their energies agreed within 0.13 meV per atom in nine of ten, but about one magnetic run in fifty ended in another state."}, "notes": ["A learned potential took the relaxation's first steps, and DFT finished it. No distortion of lower symmetry was looked for, except any that an order of spins or orbitals brings, so the crystal may be unstable against one.", "The values with spin–orbit coupling rest on a further run, with no atom moved. All the others leave it out.", "The hull is built from a list of measured and predicted phases of these elements, in the same method. Most of those were relaxed by a learned potential and then loosely by DFT, which in a few left the potential's cell as it was.", "In our tests the cohesive energies of 22 transition metals missed by 0.4 eV per atom on average, and a compound carries its elements' errors in proportion.", "The states at the Fermi level are averaged over about 0.1 eV.", "A label such as Ca1 counts that element's sites, in the structure's order.", "The formation energy is relative to fcc Ca, fcc Ir and N₂ molecules."], "values": {"formation_energy_eV_per_atom": -0.834, "energy_above_hull_meV_per_atom": 0, "cohesive_energy_eV_per_atom": 4.8, "band_gap_eV": 0.0, "states_at_fermi_level_per_eV_per_atom": 0.42, "unenhanced_sommerfeld_coefficient_mJ_per_K2_per_mol_of_atoms": 0.98, "density_g_per_cm3": 5.41, "volume_Å3_per_atom": 15.54, "magnetic_order": "none", "formation_energy_with_spin_orbit_eV_per_atom": -0.837, "band_gap_with_spin_orbit_eV": 0.0, "states_at_fermi_level_with_spin_orbit_per_eV_per_atom": 0.37, "dimensions_of_bonding": 3, "is_polar": false, "nearest_neighbours_Å": {"Ir–N": 1.91, "Ca–N": 2.35}, "neighbours": {"Ca1": "5 N (1 at 2.35, 2 at 2.48 and 2 at 2.50 Å) [CaN₅ square pyramid]", "Ca2": "5 N (4 at 2.43 to 2.48 and 1 at 2.80 Å) [CaN₅ square pyramid]", "Ir": "3 N at 1.91 Å [IrN₃ trigonal plane]", "N1": "1 Ir at 1.91 Å and 5 Ca (1 at 2.35, 2 at 2.43 and 2 at 2.48 Å)", "N2": "1 Ir at 1.91 Å and 5 Ca at 2.46 to 2.80 Å"}, "shortest_distances_of_other_pairs_Å": {"Ca–Ir": 3.12, "Ca–Ca": 3.32}, "lowest_mixture_of_other_formulas": [{"formula": "Ca2IrN2", "space_group": "I4/mmm", "share_of_atoms": 0.714, "formation_energy_eV_per_atom": -0.808, "structure_is_by_analogy": true}, {"formula": "CaN", "space_group": "C2/m", "share_of_atoms": 0.286, "formation_energy_eV_per_atom": -0.856, "structure_is_by_analogy": true}], "energy_above_that_mixture_meV_per_atom": -12}, "structure": {"cell": {"a": 8.499, "b": 10.345, "c": 4.948}, "sites": [["Ca", "4c", 0, 0.1067, 0.25], ["Ca", "8g", 0.2136, 0.3841, 0.25], ["Ir", "4c", 0, 0.6953, 0.25], ["N", "4c", 0, 0.8798, 0.25], ["N", "8g", 0.2061, 0.6213, 0.25]], "relaxed_in": "r²SCAN", "before_relaxation": {"source": "a calculated one from the Open Quantum Materials Database", "space_group": "Cmcm", "cell": {"a": 8.532, "b": 10.316, "c": 4.959}, "sites": [["Ca", "4c", 0, 0.1069, 0.25], ["Ca", "8g", 0.2143, 0.3832, 0.25], ["Ir", "4c", 0, 0.6936, 0.25], ["N", "4c", 0, 0.8804, 0.25], ["N", "8g", 0.2084, 0.622, 0.25]]}}, "notes_on_the_results": {"notes": ["Through its 5 N, Ca1 shares edges with 8 Ca, and corners with 4 Ca (Ca–N–Ca 79 to 174°) and 5 Ir. Through its 5 N, Ca2 shares edges with 7 Ca and 1 Ir, and corners with 6 Ca (Ca–N–Ca 79 to 178°) and 3 Ir. Through its 3 N, Ir shares edges with 2 Ca, and corners with 11 Ca.", "Another structure of this formula, one built by analogy with a form of Ca₃RhN₃, in space group P6_3/m, lies 48 meV per atom above the crystal.", "The relaxed crystal is itself among the listed phases, one from OQMD.", "No lower state came from starting with parallel or opposed spins."]}, "run_times": {"relaxation_and_ground_state": ["The learned potential PET-MAD, first guess at the structure, which DFT may not use (14 atoms): 18 s on 4 vCPUs (AMD EPYC).", "r²SCAN single point, 3 runs (14 atoms): from 14 s (180 k-points, light settings) to 16 s (48 k-points, spin-polarised) on 4 vCPUs (AMD EPYC), summing to 45 s.", "r²SCAN single point, 9 runs: from 10 s (14 atoms, 432 k-points) to 20 s (28 atoms, 96 k-points, spin-polarised, light settings) on 16 vCPUs (AMD EPYC), summing to 2.0 min.", "r²SCAN relaxation (14 atoms, 192 k-points, 6 steps): 11 s on 16 vCPUs (AMD EPYC).", "r²SCAN single point with band energies (14 atoms, 200 k-points, bands at 185 k-points): 14 s on 16 vCPUs (AMD EPYC).", "r²SCAN single point with density of states (14 atoms, 90 k-points, 720-point k-mesh for the density of states): 14 s on 16 vCPUs (AMD EPYC).", "r²SCAN+SOC single point with density of states (14 atoms, 90 k-points, 720-point k-mesh for the density of states): 37 s on 16 vCPUs (AMD EPYC).", "Together these used 56 vCPU-minutes."]}}